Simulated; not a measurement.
{"material": "amorphous Ca₀.₆Ga₀.₄O₁.₂ on monolayer MoS₂", "family": "amorphous insulators on monolayer channels", "design": {"channel": "MoS2", "host": "Ca", "guest": "Ga", "share": 0.4, "nitrogen": 0}, "what": "one periodic stack of amorphous Ca₀.₆Ga₀.₄O₁.₂ and monolayer MoS₂, with two interfaces", "formula": "Ca36Ga24Mo12H8O76S24", "method": "A stack is periodic, with one perfect trigonal prismatic sheet of 12 formula units between the two faces of a film of the insulator. The film was melted and quenched alone by the learned potential PET-MAD, with every mass set to 25 u, and four hydrogens on each face, which extra anions balance (two H₂O in an oxide). Restraints kept it within 21 Å, the anions apart, and each hydrogen on an anion near its face. That potential, with D3's dispersion, laid the sheet on the film and set the stack's height. Then r²SCAN+rVV10 relaxed its atoms for up to about eight steps at Γ, and r²SCAN at one other k-point lined up the sheet and the film's middle by the potentials at their atoms. The insulator's edges are medians over 6 cells of the glass alone, which PET-MAD quenched and r²SCAN relaxed. They are from PBE0 with 1/ε∞ of exact exchange, in one snapshot of PET-MAD's zero-point and 300 K vibrations. The sheet is cut from the 2H crystal, as r²SCAN+rVV10 relaxes that. Its edges are the free sheet's in HSE06, each moved as spin–orbit coupling moves r²SCAN's. The code is our DFT code, but for the crystal, the spin–orbit shifts and the glass's ε∞, which are VASP's.", "check_against_measurements": {"summary": "This method failed its check, against 20 barriers for holes by photoemission on MoS₂ and WS₂ of one or more layers. A change of insulator was 1.31 eV off (root mean square), where 0.5 was allowed and predicting no change gives 1.28. The values were 1.0 eV off, and the worst, one each of TiO₂ and ZnO, 2.5 eV. Three changes of channel on silica were 0.95 eV off, against 0.57. Six conduction edges by internal photoemission were from 0.4 eV too low to 1.4 eV too high. These figures are from before hydrogen was tethered to the anions in the melt. The channel's gap, which the barrier for electrons subtracts, is unchecked, as are the density, the permittivity and the bonds.", "properties": {}}, "caveats": ["The barriers rest on the dipoles of the film's faces, which the potential and the assumed amount of hydrogen set, and the standard errors leave that out. The potential feels no long-range field, and nothing keeps a film unpolarised. So a stack's barriers are for the film's middle, between faces whose own can differ by 2 eV. An insulator that is grown on a sheet may meet it quite differently, and its screening of the sheet's gap isn't included.", "A stack has a gap if r²SCAN gives it over 0.3 eV at its one k-point. The others are averaged in, and the mean is unsound if they are the majority.", "By our own rule, a cell is partly crystallised if its cations' strongest Bragg peak is over half a perfect crystal's. Glassy ones have 0.15 to 0.4 of it, and some lie between.", "The hybrid's gaps of these glasses can miss those of real films by about 2 eV either way. Silica's is 9.9 eV against a measured 8.9 (Afanas'ev and Stesmans, 2000).", "The quick quench leaves defects in some films, such as molecules of water, or silicon with under four anions."], "this_stack": {"electron_barrier_ev": 2.805, "hole_barrier_ev": 0.526, "r2scan_gap_at_one_k_point_ev": 0.592}, "mean_of_all_stacks": {"electron_barrier_ev": 2.631, "hole_barrier_ev": 0.701, "percent_with_a_gap": 100.0}, "partly_crystallised": false, "strongest_bragg_peak_of_the_cations": 0.157, "closest_pair_across_without_hydrogen": {"atoms": "S–O", "angstrom": 2.72}, "hydrogens_on_no_anion": 0, "oxygens_with_two_or_more_hydrogens": 0, "quench_ps": 15.3, "structure_from_learned_potential": {"lattice_angstrom": [[11.0, 0.0, 0.0], [-5.5, 9.526, 0.0], [0.0, 0.0, 27.265]], "sites_fractional": [["Mo", 0.1798, 0.6682, 0.0689], ["S", 0.8453, 0.3359, 0.0119], ["S", 0.8463, 0.3355, 0.1262], ["Mo", 0.3473, 0.0019, 0.068], ["S", 0.013, 0.6682, 0.0121], ["S", 0.0133, 0.6685, 0.1265], ["Mo", 0.1807, 0.1689, 0.0681], ["S", 0.8493, 0.8371, 0.0138], ["S", 0.8474, 0.8371, 0.1256], ["Mo", 0.3465, 0.5022, 0.0689], ["S", 0.0125, 0.1694, 0.0114], ["S", 0.013, 0.1713, 0.1248], ["Mo", 0.5132, 0.8358, 0.0686], ["S", 0.1806, 0.5027, 0.0117], ["S", 0.1802, 0.5024, 0.1259], ["Mo", 0.5119, 0.3345, 0.0686], ["S", 0.18, 0.0015, 0.0112], ["S", 0.1835, 0.0029, 0.1249], ["Mo", 0.6783, 0.6671, 0.0692], ["S", 0.3471, 0.337, 0.0117], ["S", 0.3454, 0.3355, 0.1256], ["Mo", 0.8454, 0.0043, 0.0689], ["S", 0.5131, 0.6687, 0.0117], ["S", 0.5127, 0.6692, 0.1261], ["Mo", 0.6791, 0.1689, 0.0688], ["S", 0.3463, 0.8343, 0.0115], ["S", 0.3468, 0.8361, 0.1253], ["Mo", 0.8467, 0.5016, 0.0691], ["S", 0.5131, 0.1692, 0.0119], ["S", 0.5122, 0.168, 0.1257], ["Mo", 0.0164, 0.8357, 0.0693], ["S", 0.6803, 0.5017, 0.0121], ["S", 0.6784, 0.4995, 0.1251], ["Mo", 0.013, 0.3373, 0.0685], ["S", 0.6792, 0.0026, 0.0115], ["S", 0.6788, 0.0026, 0.1258], ["O", 0.8978, 0.6081, 0.8114], ["Ca", 0.1521, 0.0322, 0.8582], ["Ca", 0.525, 0.1816, 0.2839], ["O", 0.3427, 0.2325, 0.623], ["O", 0.9859, 0.2284, 0.3456], ["Ca", 0.8945, 0.565, 0.2599], ["Ca", 0.8094, 0.6606, 0.4004], ["O", 0.262, 0.1481, 0.7895], ["Ca", 0.8487, 0.1756, 0.2703], ["O", 0.6226, 0.8599, 0.8739], ["O", 0.5755, 0.5829, 0.5265], ["O", 0.5085, 0.5283, 0.6323], ["O", 0.081, 0.2859, 0.2513], ["O", 0.6191, 0.4604, 0.4366], ["O", 0.5395, 0.7085, 0.3098], ["O", 0.591, 0.2526, 0.3651], ["Ca", 0.9395, 0.1641, 0.5419], ["O", 0.768, 0.9899, 0.3816], ["Ga", 0.7545, 0.6, 0.5304], ["Ga", 0.0542, 0.447, 0.7358], ["Ga", 0.8098, 0.695, 0.8351], ["Ca", 0.3903, 0.0482, 0.6245], ["O", 0.6965, 0.7404, 0.7955], ["Ca", 0.878, 0.2165, 0.4193], ["O", 0.0638, 0.452, 0.8043], ["O", 0.1045, 0.777, 0.2756], ["Ca", 0.9272, 0.6427, 0.7335], ["O", 0.505, 0.906, 0.4466], ["O", 0.8881, 0.6929, 0.4838], ["Ga", 0.4715, 0.329, 0.6719], ["O", 0.05, 0.7621, 0.3803], ["O", 0.2938, 0.593, 0.5192], ["O", 0.6951, 0.5729, 0.8852], ["O", 0.2863, 0.6162, 0.6222], ["O", 0.2969, 0.7693, 0.3521], ["Ga", 0.5257, 0.5475, 0.4619], ["Ga", 0.7649, 0.3958, 0.3443], ["Ca", 0.2748, 0.4397, 0.6705], ["Ca", 0.2836, 0.2323, 0.3944], ["Ca", 0.0028, 0.9391, 0.4835], ["O", 0.9125, 0.8674, 0.8678], ["O", 0.3998, 0.1413, 0.4415], ["O", 0.0745, 0.1067, 0.6564], ["Ga", 0.237, 0.7263, 0.2887], ["O", 0.1304, 0.3269, 0.5903], ["Ga", 0.2038, 0.4624, 0.4691], ["Ga", 0.5855, 0.2807, 0.4332], ["Ca", 0.8286, 0.3835, 0.6111], ["Ga", 0.3209, 0.0874, 0.5053], ["O", 0.65, 0.3954, 0.6468], ["O", 0.9026, 0.4339, 0.7037], ["O", 0.2849, 0.065, 0.3294], ["Ga", 0.1722, 0.5082, 0.5735], ["Ga", 0.6678, 0.8957, 0.4371], ["Ga", 0.9572, 0.1249, 0.7017], ["O", 0.3445, 0.4464, 0.4383], ["O", 0.2889, 0.8999, 0.859], ["Ca", 0.2796, 0.7668, 0.6789], ["O", 0.7888, 0.0055, 0.4857], ["Ga", 0.5697, 0.8664, 0.2797], ["O", 0.4628, 0.1193, 0.5472], ["O", 0.0185, 0.014, 0.5615], ["Ca", 0.7067, 0.2369, 0.7385], ["O", 0.9051, 0.4618, 0.392], ["Ca", 0.5042, 0.7047, 0.5906], ["Ga", 0.9499, 0.0451, 0.364], ["Ca", 0.8378, 0.9865, 0.8188], ["O", 0.4089, 0.5316, 0.8368], ["Ga", 0.4347, 0.2472, 0.7633], ["O", 0.3043, 0.3989, 0.331], ["Ca", 0.2311, 0.3554, 0.7925], ["O", 0.7379, 0.6252, 0.2306], ["O", 0.0238, 0.3341, 0.4815], ["Ga", 0.6958, 0.5851, 0.6414], ["O", 0.1882, 0.5892, 0.4259], ["O", 0.7172, 0.2468, 0.4586], ["Ca", 0.6255, 0.0835, 0.5156], ["O", 0.4549, 0.1621, 0.7049], ["Ca", 0.7231, 0.7721, 0.9194], ["Ca", 0.4428, 0.9967, 0.3768], ["O", 0.4767, 0.8266, 0.7873], ["Ca", 0.8977, 0.4626, 0.486], ["O", 0.1669, 0.8784, 0.6358], ["Ca", 0.0678, 0.7614, 0.5692], ["Ga", 0.0903, 0.6154, 0.3753], ["O", 0.7106, 0.8628, 0.6297], ["Ca", 0.9258, 0.8867, 0.632], ["O", 0.7759, 0.1002, 0.6923], ["O", 0.9218, 0.9739, 0.7399], ["O", 0.1086, 0.5364, 0.3115], ["O", 0.4414, 0.3088, 0.2443], ["O", 0.5686, 0.2218, 0.8906], ["O", 0.753, 0.5519, 0.3264], ["O", 0.2697, 0.215, 0.5259], ["O", 0.0438, 0.1859, 0.8397], ["O", 0.5464, 0.0057, 0.3044], ["O", 0.8306, 0.6746, 0.5912], ["O", 0.6135, 0.7087, 0.4239], ["O", 0.7292, 0.9552, 0.2437], ["O", 0.237, 0.5815, 0.7254], ["O", 0.1549, 0.8041, 0.7404], ["O", 0.7746, 0.1777, 0.8128], ["O", 0.5972, 0.317, 0.7953], ["Ca", 0.4817, 0.3856, 0.8713], ["O", 0.7607, 0.1557, 0.5858], ["Ga", 0.1342, 0.3766, 0.3093], ["O", 0.0656, 0.0727, 0.4155], ["O", 0.7952, 0.7015, 0.6899], ["Ca", 0.6897, 0.8152, 0.7192], ["Ga", 0.5282, 0.7183, 0.8248], ["Ca", 0.2915, 0.7752, 0.4759], ["Ca", 0.2321, 0.7164, 0.798], ["Ga", 0.6835, 0.0152, 0.6336], ["O", 0.919, 0.3518, 0.8975], ["O", 0.982, 0.9459, 0.3166], ["O", 0.278, 0.2234, 0.9059], ["Ca", 0.7685, 0.4069, 0.855], ["Ca", 0.3962, 0.627, 0.3736], ["Ca", 0.2047, 0.1761, 0.2662], ["Ca", 0.5511, 0.5238, 0.2883], ["Ca", 0.8612, 0.8624, 0.2447], ["Ca", 0.4932, 0.3513, 0.5615], ["O", 0.1925, 0.8985, 0.5032], ["Ga", 0.1695, 0.174, 0.5918], ["O", 0.7227, 0.4213, 0.54], ["O", 0.4909, 0.9172, 0.634], ["Ca", 0.5448, 0.0134, 0.8485], ["Ca", 0.1615, 0.0019, 0.7199], ["O", 0.775, 0.3329, 0.282], ["O", 0.3751, 0.7585, 0.2433], ["O", 0.0835, 0.2984, 0.7234], ["O", 0.4048, 0.3788, 0.7255], ["Ga", 0.1183, 0.894, 0.3298], ["O", 0.0215, 0.533, 0.5621], ["O", 0.0639, 0.0177, 0.2127], ["Ga", 0.9547, 0.2861, 0.8388], ["H", 0.0487, 0.078, 0.191], ["H", 0.7093, 0.6063, 0.1968], ["H", 0.4534, 0.3258, 0.2094], ["H", 0.3633, 0.7909, 0.2116], ["H", 0.2729, 0.8646, 0.892], ["H", 0.0041, 0.4109, 0.915], ["H", 0.2102, 0.2537, 0.9099], ["H", 0.561, 0.2056, 0.9254]]}, "structure_after_r2scan": {"lattice_angstrom": [[11.0, 0.0, 0.0], [-5.5, 9.526, 0.0], [0.0, 0.0, 27.265]], "sites_fractional": [["Mo", 0.1996, 0.7157, 0.0654], ["S", 0.8658, 0.3836, 0.0079], ["S", 0.8664, 0.3832, 0.1229], ["Mo", 0.3654, 0.0491, 0.0645], ["S", 0.0336, 0.7167, 0.0081], ["S", 0.0332, 0.7155, 0.1232], ["Mo", 0.1989, 0.2147, 0.065], ["S", 0.8694, 0.8861, 0.0095], ["S", 0.8661, 0.8829, 0.1227], ["Mo", 0.3658, 0.5491, 0.0654], ["S", 0.0324, 0.2163, 0.0077], ["S", 0.0339, 0.2178, 0.1222], ["Mo", 0.5339, 0.8837, 0.0654], ["S", 0.1993, 0.5495, 0.0078], ["S", 0.1993, 0.549, 0.1227], ["Mo", 0.5307, 0.3821, 0.0646], ["S", 0.1986, 0.0483, 0.0073], ["S", 0.2016, 0.0501, 0.1227], ["Mo", 0.6987, 0.7164, 0.0653], ["S", 0.3644, 0.3822, 0.0074], ["S", 0.365, 0.3818, 0.1225], ["Mo", 0.8664, 0.0516, 0.0658], ["S", 0.5319, 0.7163, 0.008], ["S", 0.5327, 0.7162, 0.1229], ["Mo", 0.6998, 0.217, 0.0653], ["S", 0.3664, 0.882, 0.0078], ["S", 0.3664, 0.8834, 0.1224], ["Mo", 0.8668, 0.5498, 0.0653], ["S", 0.5324, 0.2163, 0.008], ["S", 0.5316, 0.216, 0.1222], ["Mo", 0.0352, 0.8835, 0.0661], ["S", 0.6996, 0.5494, 0.0079], ["S", 0.6975, 0.5478, 0.121], ["Mo", 0.0326, 0.3831, 0.065], ["S", 0.7001, 0.0507, 0.0079], ["S", 0.6995, 0.0509, 0.123], ["O", 0.8999, 0.5876, 0.8126], ["Ca", 0.1562, 0.0157, 0.8593], ["Ca", 0.5142, 0.175, 0.2878], ["O", 0.3359, 0.2172, 0.6226], ["O", 0.9721, 0.2201, 0.3491], ["Ca", 0.8922, 0.5598, 0.2669], ["Ca", 0.799, 0.6449, 0.4034], ["O", 0.2621, 0.1365, 0.7917], ["Ca", 0.8191, 0.1529, 0.2788], ["O", 0.6233, 0.8417, 0.8767], ["O", 0.5679, 0.5739, 0.5272], ["O", 0.5052, 0.5065, 0.6333], ["O", 0.0542, 0.2697, 0.2535], ["O", 0.607, 0.4435, 0.439], ["O", 0.5147, 0.6923, 0.3082], ["O", 0.5858, 0.2374, 0.3685], ["Ca", 0.9344, 0.1504, 0.5419], ["O", 0.7602, 0.9721, 0.379], ["Ga", 0.7461, 0.589, 0.5324], ["Ga", 0.0515, 0.433, 0.7393], ["Ga", 0.8131, 0.6746, 0.8369], ["Ca", 0.3853, 0.0353, 0.6243], ["O", 0.699, 0.7211, 0.7987], ["Ca", 0.8653, 0.1962, 0.4227], ["O", 0.0684, 0.4368, 0.8078], ["O", 0.1031, 0.778, 0.2738], ["Ca", 0.9302, 0.6342, 0.7349], ["O", 0.5006, 0.8921, 0.4462], ["O", 0.8787, 0.6807, 0.4851], ["Ga", 0.4654, 0.3172, 0.6711], ["O", 0.0358, 0.7537, 0.3766], ["O", 0.2859, 0.5791, 0.5197], ["O", 0.6966, 0.5518, 0.8867], ["O", 0.2806, 0.5973, 0.6235], ["O", 0.2884, 0.7627, 0.3527], ["Ga", 0.5159, 0.5349, 0.4628], ["Ga", 0.7544, 0.3854, 0.3478], ["Ca", 0.2633, 0.4196, 0.6715], ["Ca", 0.2781, 0.2216, 0.3961], ["Ca", 0.9956, 0.9266, 0.4842], ["O", 0.9164, 0.8479, 0.8696], ["O", 0.3901, 0.1244, 0.4419], ["O", 0.0696, 0.0957, 0.6577], ["Ga", 0.2294, 0.7197, 0.2894], ["O", 0.1218, 0.3111, 0.5906], ["Ga", 0.1944, 0.4509, 0.4693], ["Ga", 0.5763, 0.2649, 0.4368], ["Ca", 0.8223, 0.3659, 0.6116], ["Ga", 0.3113, 0.0719, 0.5057], ["O", 0.6491, 0.3776, 0.6514], ["O", 0.9034, 0.4254, 0.7068], ["O", 0.2859, 0.0602, 0.3291], ["Ga", 0.1656, 0.4934, 0.5742], ["Ga", 0.6621, 0.88, 0.4357], ["Ga", 0.9491, 0.112, 0.7023], ["O", 0.3352, 0.4352, 0.4381], ["O", 0.2934, 0.8843, 0.8595], ["Ca", 0.2718, 0.7504, 0.678], ["O", 0.7865, 0.9936, 0.4833], ["Ga", 0.5604, 0.8547, 0.2785], ["O", 0.4563, 0.1074, 0.5466], ["O", 0.0088, 0.9967, 0.563], ["Ca", 0.7055, 0.2314, 0.7372], ["O", 0.896, 0.46, 0.3947], ["Ca", 0.4988, 0.6882, 0.5933], ["Ga", 0.9453, 0.0367, 0.3632], ["Ca", 0.8406, 0.9695, 0.82], ["O", 0.4089, 0.5142, 0.8391], ["Ga", 0.4317, 0.2339, 0.7628], ["O", 0.2827, 0.3807, 0.3301], ["Ca", 0.2302, 0.3408, 0.7937], ["O", 0.7497, 0.6309, 0.2314], ["O", 0.0153, 0.3221, 0.482], ["Ga", 0.6937, 0.5668, 0.6438], ["O", 0.1808, 0.5808, 0.4263], ["O", 0.7086, 0.2315, 0.4618], ["Ca", 0.6147, 0.0615, 0.5171], ["O", 0.4442, 0.1456, 0.7048], ["Ca", 0.7261, 0.7521, 0.9198], ["Ca", 0.4419, 0.9862, 0.378], ["O", 0.4864, 0.8099, 0.7874], ["Ca", 0.8886, 0.4502, 0.4877], ["O", 0.1611, 0.8653, 0.6371], ["Ca", 0.0586, 0.7493, 0.5703], ["Ga", 0.0818, 0.6103, 0.377], ["O", 0.7012, 0.8458, 0.6343], ["Ca", 0.9176, 0.8729, 0.6352], ["O", 0.7724, 0.0967, 0.6909], ["O", 0.9108, 0.9593, 0.7401], ["O", 0.0959, 0.531, 0.3119], ["O", 0.437, 0.3049, 0.2451], ["O", 0.5677, 0.1993, 0.8898], ["O", 0.7366, 0.5382, 0.3289], ["O", 0.2577, 0.1981, 0.5255], ["O", 0.0448, 0.1678, 0.8433], ["O", 0.5519, 0.0037, 0.3032], ["O", 0.8237, 0.6625, 0.593], ["O", 0.6044, 0.6926, 0.423], ["O", 0.7209, 0.9379, 0.2428], ["O", 0.2334, 0.5682, 0.7269], ["O", 0.1586, 0.7953, 0.7419], ["O", 0.777, 0.1672, 0.8144], ["O", 0.594, 0.3053, 0.7956], ["Ca", 0.4844, 0.3659, 0.8685], ["O", 0.7546, 0.1388, 0.5852], ["Ga", 0.1131, 0.3655, 0.3106], ["O", 0.0592, 0.0569, 0.4142], ["O", 0.7903, 0.6845, 0.6923], ["Ca", 0.6802, 0.7932, 0.7224], ["Ga", 0.5306, 0.6996, 0.8271], ["Ca", 0.2885, 0.7636, 0.4784], ["Ca", 0.2385, 0.7039, 0.7976], ["Ga", 0.677, 0.0001, 0.6341], ["O", 0.9247, 0.3385, 0.9004], ["O", 0.9931, 0.9598, 0.3114], ["O", 0.2846, 0.2082, 0.9093], ["Ca", 0.7689, 0.3833, 0.8542], ["Ca", 0.3817, 0.611, 0.3738], ["Ca", 0.2001, 0.1789, 0.2696], ["Ca", 0.5527, 0.5249, 0.2861], ["Ca", 0.8761, 0.8736, 0.2384], ["Ca", 0.4825, 0.3376, 0.5603], ["O", 0.1838, 0.883, 0.5036], ["Ga", 0.1604, 0.1575, 0.5929], ["O", 0.7137, 0.41, 0.5418], ["O", 0.484, 0.9016, 0.6294], ["Ca", 0.5479, 0.9955, 0.8478], ["Ca", 0.165, 0.9922, 0.7194], ["O", 0.7662, 0.3259, 0.285], ["O", 0.365, 0.7578, 0.2419], ["O", 0.077, 0.2828, 0.7261], ["O", 0.3982, 0.3635, 0.7259], ["Ga", 0.1162, 0.8926, 0.329], ["O", 0.0153, 0.5202, 0.5632], ["O", 0.0635, 0.0564, 0.2046], ["Ga", 0.9569, 0.2695, 0.8412], ["H", 0.0395, 0.1307, 0.2056], ["H", 0.7212, 0.605, 0.1977], ["H", 0.4506, 0.3155, 0.2102], ["H", 0.3548, 0.8062, 0.214], ["H", 0.2766, 0.8454, 0.8922], ["H", 0.0134, 0.4165, 0.9107], ["H", 0.2157, 0.2384, 0.91], ["H", 0.5408, 0.1775, 0.9236]]}, "definitions": "The barrier for holes is the channel's valence edge less the insulator's, and that for electrons is the insulator's conduction edge less the channel's. By our own rule, the glass's valence edge passes over one filled level for every 20 anions, which in oxides usually puts it 0.2 to 0.7 eV under the highest, and with nitrogen can put it further. Its conduction edge passes over up to as many empty levels that are spread over fewer than ten atoms.", "run_times": ["r²SCAN and HSE06 on the channel in our DFT code, 2 runs (3 to 12 atoms): 8 to 30 s each on 16 vCPUs (AMD EPYC, Intel Xeon).", "melt, quench and vibrations of the glass with PET-MAD, 6 runs (121 atoms): 2,902 to 3,726 s each on 4 vCPUs (AMD EPYC).", "r²SCAN relaxation of the glass in our DFT code, 6 runs (121 atoms): 150 to 550 s each on 16 vCPUs (AMD EPYC, Intel Xeon).", "levels of the glass in our DFT code, once with HSE06 and twice with dielectric-dependent PBE0, 6 runs (121 atoms): 398 to 678 s each on 16 vCPUs (AMD EPYC, Intel Xeon).", "melt and quench of the film with PET-MAD, 16 runs (144 atoms): 1,840 to 4,546 s each on 4 vCPUs (AMD EPYC).", "relaxation of the sheet on the film with PET-MAD and D3, 16 runs (180 atoms): 439 to 1,030 s each on 4 vCPUs (AMD EPYC).", "r²SCAN+rVV10 relaxation of the stack in our DFT code, 16 runs (180 atoms): 79 to 200 s each on 16 vCPUs (AMD EPYC, Intel Xeon)."]}